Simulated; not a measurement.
{"formula": "HfNBr", "space_group": "R-3m", "property": "orbital make-up of the electronic states", "method": {"name": "r²SCAN+rVV10, with Löwdin's projections of the states", "program": "our DFT code", "known_error": "In our tests on 61 crystals, our DFT code and VASP agreed within 0.05 eV on a centre and 1 point on a share nine times in ten, but another choice of orbitals often changes a share by 10 to 60% of itself, and typically moves a centre by 0.1 eV, or by 0.3 for an early metal's d and 0.7 for a metal's p."}, "notes": ["Our DFT code projects the states on free atoms' orbitals, made orthogonal by Löwdin's method, and our own script averages over energy, so counts and shares are approximate.", "A shell's centre is the mean energy of the middle 80% of its filled states, over all its element's atoms, and its marks are the means around their 10% and 90% points. Its count includes its share of the bonds, so a formally empty shell has one too.", "What a shell has below the lowest energy that is counted, as in the 2s bands of N, O and F, is left out, so its count can be short.", "Energies are from the valence-band top, and states are counted down to −12 eV. A shell may have gaps between its marks, so its centre is a mean and needn't be a level. Weight in a distant band can pull a mark far out, and the centre too.", "The shares of the highest filled and the lowest empty state are means over any states that are degenerate with them. Those within 0.3 eV can differ, since a flatter band nearby can outweigh that state.", "The rest of the states lies in shells that aren't named, such as most elements' outer s, or in no orbital, as between the atoms. Most metals' empty p shells aren't projected on, so their neighbours' counts and shares take in part of that weight.", "These states are calculated without spin–orbit coupling, which would split Br 4p and Hf 5d.", "The remaining notes are on the crystal's structure and ground state.", "The gap in r²SCAN+rVV10 is typically 20 to 30% too narrow, by our tests."], "values": {"filled_shells": {"Hf 5d": {"electrons_per_atom": 2.0, "centre_eV": -3.42, "lower_mark_eV": -5.0, "upper_mark_eV": -1.5}, "N 2p": {"electrons_per_atom": 4.2, "centre_eV": -2.85, "lower_mark_eV": -4.8, "upper_mark_eV": -0.9}, "Br 4p": {"electrons_per_atom": 5.3, "centre_eV": -2.66, "lower_mark_eV": -4.4, "upper_mark_eV": -1.2}}, "shares_within_0.3_eV_of_the_valence_band_top_percent": {"N 2p": 57, "Br 4p": 34, "Hf 5d": 5, "the rest": 3}, "shares_within_0.3_eV_of_the_conduction_band_bottom_percent": {"Hf 5d": 81, "N 2p": 10, "Br 4p": 6, "the rest": 3}, "shares_of_the_highest_filled_state_percent": {"N 2p": 64, "Br 4p": 30, "Hf 5d": 2, "the rest": 4}, "shares_of_the_lowest_empty_state_percent": {"Hf 5d": 81, "N 2p": 10, "Br 4p": 7, "the rest": 2}}, "structure": {"cell": {"a": 3.603, "c": 29.341}, "sites": [["Hf", "6c", 0, 0, 0.2107], ["N", "6c", 0, 0, 0.1373], ["Br", "6c", 0, 0, 0.3887]], "relaxed_in": "r²SCAN+rVV10", "starting_structure": "a calculated one from the Materials Project"}, "ground_state": {"method": "r²SCAN+rVV10", "program": "our DFT code", "energy_above_hull_meV_per_atom": 0, "magnetic_order": "none"}, "run_times": {"this_property": ["Our DFT code, r²SCAN+rVV10 single point with density of states (6 atoms, 8×8×8 k-mesh, 18×18×18 k-mesh for the density of states): 15 s on 16 vCPUs (AMD EPYC)."]}}